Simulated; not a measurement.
{"formula": "SrNi2P4", "space_group": "Fddd", "property": "relaxed structure and formation energy", "method": {"name": "r²SCAN", "program": "dft", "known_error": "On compounds other than oxides and halides in our tests, it missed measured formation enthalpies by 0.06 eV per atom and volumes by 1.6% on average. Its competing phases and elements may have used any of our builds. Put on one zero, their energies agreed within 0.13 meV per atom in nine of ten, but about one magnetic run in fifty ended in another state."}, "notes": ["A learned potential took the relaxation's first steps, and DFT finished it. No distortion of lower symmetry was looked for, except any that an order of spins or orbitals brings, so the crystal may be unstable against one.", "The hull is built from a list of measured and predicted phases of these elements, in the same method. Most of those were relaxed by a learned potential and then loosely by DFT, which in a few left the potential's cell as it was.", "In our tests the cohesive energies of 22 transition metals missed by 0.4 eV per atom on average, and a compound carries its elements' errors in proportion.", "The states at the Fermi level are averaged over about 0.1 eV.", "The formation energy is relative to fcc Sr (ferromagnetic in r²SCAN, unlike the real metal; the moments lower that metal by about 8 meV per Sr atom), ferromagnetic fcc Ni and black P (measured enthalpies usually start from red P or else from white P, which lies higher)."], "values": {"formation_energy_eV_per_atom": -0.732, "energy_above_hull_meV_per_atom": 0, "cohesive_energy_eV_per_atom": 4.25, "band_gap_eV": 0.0, "states_at_fermi_level_per_eV_per_atom": 0.34, "unenhanced_sommerfeld_coefficient_mJ_per_K2_per_mol_of_atoms": 0.8, "density_g_per_cm3": 4.68, "volume_Å3_per_atom": 16.67, "magnetic_order": "none", "dimensions_of_bonding": 3, "is_polar": false, "nearest_neighbours_Å": {"Ni–P": 2.19, "Sr–P": 3.12}, "neighbours": {"Sr": "16 P (8 at 3.12 to 3.14 and 8 at 3.60 to 3.82 Å) and 8 Ni (4 at 3.44 and 4 at 3.66 Å)", "Ni": "4 P (2 at 2.19 and 2 at 2.21 Å) and 2 Ni at 2.72 Å [NiP₄ tetrahedron, angles 102 to 116°]", "P": "2 Ni at 2.19 and 2.21 Å, 2 P at 2.24 and 2.25 Å and 4 Sr (2 at 3.12 to 3.14 and 2 at 3.60 to 3.82 Å)"}, "lowest_mixture_of_other_formulas": [{"formula": "SrP2", "space_group": "P2_1/c", "share_of_atoms": 0.371, "formation_energy_eV_per_atom": -0.955, "structure_is_from": "the Materials Project"}, {"formula": "NiP2", "space_group": "Pnnm", "share_of_atoms": 0.343, "formation_energy_eV_per_atom": -0.436, "structure_is_by_analogy": true}, {"formula": "SrNi9P5", "space_group": "P6_3/mmc", "share_of_atoms": 0.286, "formation_energy_eV_per_atom": -0.701, "structure_is_from": "the Materials Project"}], "energy_above_that_mixture_meV_per_atom": -27}, "structure": {"origin_choice": 2, "cell": {"a": 5.188, "b": 9.526, "c": 18.895}, "sites": [["Sr", "8a", 0.125, 0.125, 0.125], ["Ni", "16g", 0.125, 0.125, 0.505], ["P", "32h", 0.0646, 0.3176, 0.5681]], "relaxed_in": "r²SCAN", "before_relaxation": {"source": "a calculated one from the Materials Project", "space_group": "Fddd", "origin_choice": 2, "cell": {"a": 5.183, "b": 9.542, "c": 18.847}, "sites": [["Sr", "8a", 0.125, 0.125, 0.125], ["Ni", "16g", 0.125, 0.125, 0.5052], ["P", "32h", 0.0643, 0.3177, 0.5681]]}}, "notes_on_the_results": {"notes": ["Through its 16 P, Sr shares faces with 10 Sr and 8 Ni, edges with 4 Sr, and corners with 8 Ni. Through its 4 P, Ni shares faces with 4 Sr, edges with 2 Ni, and corners with 4 Sr.", "The NiP₂ in the mixture lies 20 meV per atom below a measured form, which is in space group C2/c (COD 1526196).", "Another structure of this formula, one built by analogy with a form of BaNi₂P₄, in space group I4/mmm, lies 1 meV per atom above the crystal, which counts as a tie, and has nearly the same volume.", "The relaxed crystal is itself among the listed phases, one from the Materials Project, and the Materials Project or the COD lists a sample in its space group.", "No lower state came from starting with parallel or opposed spins."]}, "run_times": {"relaxation_and_ground_state": ["r²SCAN single point, 9 runs (14 atoms): from 11 s (160 k-points, light settings) to 43 s (160 k-points, spin-polarised, light settings) on 4 vCPUs, summing to 4.2 min.", "r²SCAN single point (28 atoms, 80 k-points, spin-polarised, light settings): 4 s on one H100 GPU.", "r²SCAN single point (28 atoms, 80 k-points, spin-polarised, light settings): 18 s on 16 vCPUs (AMD EPYC).", "r²SCAN relaxation (14 atoms, 160 k-points, 6 steps): 33 s on 4 vCPUs (Intel Xeon Platinum 8488C).", "r²SCAN single point with band energies (14 atoms, 240 k-points, bands at 176 k-points): 43 s on 4 vCPUs (Intel Xeon Platinum 8488C).", "Together these used 27 vCPU-minutes and 4 s of an H100."]}}